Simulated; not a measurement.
{"formula": "Bi2TeO6", "space_group": "P2_1/c", "property": "band gap under pressure", "method": {"name": "r²SCAN, from cells of slightly less and more volume with the shape and atoms relaxed, at 0 K", "program": "dft", "known_error": "In our tests of r²SCAN on nine mostly stiff crystals without moments, the gap's dE/d ln V was on average 1.0 eV from the measured one and its dE/dP 7 meV per GPa, though a soft crystal's error per GPa can be many times that."}, "notes": ["The slopes leave out spin–orbit coupling, which can change them.", "The remaining notes are on the crystal's structure and ground state.", "With spin–orbit coupling a gap in r²SCAN is usually too narrow, so it needn't be nearer the real one than the gap without."], "caution": "Some of these results are doubtful; see the notes after them.", "structure": {"cell": {"a": 5.453, "b": 6.813, "c": 9.426, "beta": 123.48}, "sites": [["Bi", "4e", 0.2901, 0.1055, 0.7693], ["Te", "2a", 0, 0, 0], ["O", "4e", 0.1354, 0.0913, 0.2248], ["O", "4e", 0.2648, 0.7799, 0.0977], ["O", "4e", 0.3117, 0.1455, 0.0067]], "relaxed_in": "r²SCAN", "starting_structure": "a calculated one from the Open Quantum Materials Database"}, "values": {"gap_slope_with_pressure_meV_per_GPa": 0.9, "gap_slope_with_log_volume_eV": -0.03, "least_direct_gap_slope_with_log_volume_eV": -0.32, "hydrostatic_bulk_modulus_GPa": 28.4}, "ground_state": {"method": "r²SCAN", "program": "dft", "energy_above_hull_meV_per_atom": 27, "band_gap_eV": 4.07, "band_gap_with_spin_orbit_eV": 3.67, "magnetic_order": "none"}, "notes_on_the_results": {"notes": ["With 2% less and more volume (steps of 0.02 in ln V), and the shape and atoms relaxed, the pressure changes by +0.59 and −0.55 GPa, which is a bulk modulus of 28.4 GPa. Each 1% of volume changes a by 0.18%, b by 0.45% and c by 0.42%, and the angles too.", "The r²SCAN gap changes by −3 meV when squeezed and by −4 meV when stretched, so dE/d ln V is −0.03 eV and dE/dP is 0.9 meV per GPa. The two sides differ, so that slope is rough.", "The least direct gap changes by +4 meV when squeezed and by −9 meV when stretched, so its dE/d ln V is −0.32 eV and its dE/dP is 11.4 meV per GPa. The two sides differ, so that slope is rough.", "A slope of under 1 eV in the volume is within the method's error, so even its sign is unsure.", "The remaining notes are on the crystal's structure and ground state.", "The crystal's relaxation moved far from the starting structure.", "The crystal lies 27 meV per atom above another structure of this formula, one from our own calculations in space group P2_1/c too but with its atoms arranged differently.", "Another structure of this formula, one from the Materials Project in space group Cmce, lies 19 meV per atom below the crystal.", "Without spin–orbit coupling, a wide gap in r²SCAN of an oxide of Bi is typically within about 10% of the measured edge of absorption."]}, "run_times": {"this_property": ["r²SCAN relaxation in a fixed cell, 9 runs (18 atoms, 144 k-points): from 12 s (1 step) to 37 s (6 steps) on 16 vCPUs (AMD EPYC), summing to 3.6 min.", "r²SCAN single point with band energies, 3 runs (18 atoms, 36 k-points): from 9 s to 11 s (both of those: bands at 59 k-points) on 16 vCPUs (AMD EPYC), summing to 30 s.", "Together these used 66 vCPU-minutes."]}}